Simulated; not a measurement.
{"formula": "KCaPS4", "space_group": "P2_1/m", "property": "spin–orbit splittings at the band edges", "method": {"name": "r²SCAN with spin–orbit coupling", "program": "dft", "known_error": "In our tests on 11 semiconductors with no atom heavier than tellurium, r²SCAN's split-off energies were typically 5% under the measured ones (in Carrier and Wei, arXiv:cond-mat/0403409), while its gaps are usually too narrow, and its spin splittings have had only one test against measurement (Sakano et al., arXiv:1205.3005)."}, "notes": ["The bands, and so the gap, were made self-consistent with spin–orbit coupling, with no atom moved.", "The crystal has an inversion, which with time reversal keeps every level twofold, so no band's spins are split.", "Coordinates of k are in the reciprocal axes of the conventional cell.", "The remaining notes are on the crystal's structure and ground state.", "The gap in r²SCAN+rVV10 is typically 20 to 30% too narrow, by our tests."], "values": {"r²SCAN_gap_without_the_coupling_eV": 3.04, "r²SCAN_gap_with_the_coupling_eV": 3.03, "valence_top_at": "near k = (0.12, 0, −0.04)", "conduction_bottom_at": "zone-boundary point k = (0.5, 0, 0)", "valence_spin_splitting_meV": 0, "valence_spin_splitting_coefficient_α_eV_Å": 0, "conduction_spin_splitting_meV": 0, "conduction_spin_splitting_coefficient_α_eV_Å": 0}, "structure": {"cell": {"a": 6.433, "b": 6.567, "c": 8.449, "beta": 107.5}, "sites": [["K", "2e", 0.2263, 0.25, 0.4329], ["Ca", "2e", 0.2668, 0.25, 0.9498], ["P", "2e", 0.7085, 0.25, 0.815], ["S", "2e", 0.8899, 0.25, 0.0592], ["S", "2e", 0.9, 0.25, 0.662], ["S", "4f", 0.4952, 0.5033, 0.2288]], "relaxed_in": "r²SCAN+rVV10", "starting_structure": "a calculated one from the Alexandria database"}, "ground_state": {"method": "r²SCAN+rVV10", "program": "dft", "energy_above_hull_meV_per_atom": 0, "magnetic_order": "none"}, "notes_on_the_results": {"notes": ["Without the coupling, neither edge is a threefold level that lies clear of the other bands, so no split-off energy is given."]}, "run_times": {"this_property": ["r²SCAN single point (14 atoms, 30 k-points): 11 s on 4 vCPUs (Intel Xeon).", "r²SCAN single point (14 atoms, 120 k-points): 7 s on 16 vCPUs (AMD EPYC).", "r²SCAN single point with band energies (14 atoms, 30 k-points, bands at 76 k-points): 9 s on 16 vCPUs (AMD EPYC).", "r²SCAN single point with band energies (14 atoms, 30 k-points, bands at 21 k-points): 23 s on 4 vCPUs (Intel Xeon).", "r²SCAN+SOC single point with band energies (14 atoms, 30 k-points, with a search for the band edges over many further k-points): 10 s on 16 vCPUs (AMD EPYC).", "Together these used 9.2 vCPU-minutes."]}}